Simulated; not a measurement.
{"formula": "Cs2TaBr2Cl4", "space_group": "I4/mmm", "property": "orbital make-up of the electronic states", "method": {"name": "r²SCAN+rVV10, with Löwdin's projections of the states", "program": "our DFT code", "known_error": "In our tests on 61 crystals, our DFT code and VASP agreed within 0.05 eV on a centre and 1 point on a share nine times in ten, but another choice of orbitals often changes a share by 10 to 60% of itself, and typically moves a centre by 0.1 eV, or by 0.3 for an early metal's d and 0.7 for a metal's p."}, "notes": ["Our DFT code projects the states on free atoms' orbitals, made orthogonal by Löwdin's method, and our own script averages over energy, so counts and shares are approximate.", "A shell's centre is the mean energy of the middle 80% of its filled states, over all its element's atoms, and its marks are the means around their 10% and 90% points. Its count includes its share of the bonds, so a formally empty shell has one too.", "Energies are from the valence-band top, and states are counted down to −17 eV. A shell may have gaps between its marks, so its centre is a mean and needn't be a level. Weight in a distant band can pull a mark far out, and the centre too.", "The shares of the highest filled and the lowest empty state are means over any states that are degenerate with them. Those within 0.3 eV can differ, since a flatter band nearby can outweigh that state.", "The rest of the states lies in shells that aren't named, such as most elements' outer s, or in no orbital, as between the atoms. Most metals' empty p shells aren't projected on, so their neighbours' counts and shares take in part of that weight.", "The empty d shell of Cs isn't projected on, so the other atoms' shares take in part of that weight.", "These states are calculated without spin–orbit coupling, which would split Br 4p, Cs 5p and Ta 5d.", "The remaining notes are on the crystal's structure and ground state.", "Without a U, the gap in r²SCAN+rVV10 of a compound with moments on an open d shell can be several times too narrow.", "The magnetic orders were compared without spin–orbit coupling, which is strong on Ta, and can change which is lowest.", "r²SCAN+rVV10 can choose the wrong magnetic order, or give one to a crystal that really has none."], "caution": "The crystal's structure or ground state is in some doubt; see the notes after the results.", "values": {"filled_shells": {"Cs 5p": {"electrons_per_atom": 6.0, "centre_eV": -8.96, "lower_mark_eV": -9.1, "upper_mark_eV": -8.6}, "Ta 5d": {"electrons_per_atom": 3.4, "centre_eV": null, "lower_mark_eV": null, "upper_mark_eV": -0.3}, "Br 4p": {"electrons_per_atom": 5.5, "centre_eV": -3.8, "lower_mark_eV": -5.4, "upper_mark_eV": -3.0}, "Cl 3p": {"electrons_per_atom": 5.5, "centre_eV": -4.67, "lower_mark_eV": -6.1, "upper_mark_eV": -3.4}}, "shares_within_0.3_eV_of_the_valence_band_top_percent": {"Ta 5d": 70, "Cl 3p": 13, "Br 4p": 13, "the rest": 4}, "shares_within_0.3_eV_of_the_conduction_band_bottom_percent": {"Ta 5d": 74, "Cl 3p": 15, "Br 4p": 6, "the rest": 5}, "shares_of_the_highest_filled_state_percent": {"Ta 5d": 68, "Br 4p": 16, "Cl 3p": 14, "the rest": 1}, "shares_of_the_lowest_empty_state_percent": {"Ta 5d": 74, "Cl 3p": 12, "Br 4p": 9, "the rest": 5}, "other_spins_edge_below_the_valence_band_top_eV": 2.74, "other_spins_edge_above_the_conduction_band_bottom_eV": 0.38, "top_and_bottom_have_opposite_spins": false}, "structure": {"cell": {"a": 7.367, "c": 10.36}, "sites": [["Cs", "4d", 0, 0.5, 0.25], ["Ta", "2a", 0, 0, 0], ["Br", "4e", 0, 0, 0.2501], ["Cl", "8h", 0.2311, 0.2311, 0]], "relaxed_in": "r²SCAN+rVV10", "starting_structure": "a calculated one, made by putting other elements into a structure from the Materials Project or the Crystallography Open Database and relaxing it with the learned potential PET-OMat"}, "ground_state": {"method": "r²SCAN+rVV10", "program": "our DFT code", "energy_above_hull_meV_per_atom": 0, "magnetic_order": "ferromagnetic", "kind_of_order_is_decided_in_this_method": false}, "notes_on_the_results": {"notes": ["Part of Ta 5d lies far down, among the s bands, which pull its lower mark down to −11.6 eV, and can pull its centre too, which comes out at −4.76 eV, so neither is given as a value.", "The highest energy at which Cs 5p holds most of the states is −8.83 eV, and the next band begins 1.85 eV above that.", "The remaining notes are on the crystal's structure and ground state.", "The crystal's relaxation began in space group Fmmm with 9 atoms in the primitive cell, and ended within 0.03 Å of the higher symmetry of space group I4/mmm.", "The magnetic order is undecided, since the lowest states are too close to rank with confidence.", "The gap depends on the order: in r²SCAN+rVV10 and on the same k-points, another state, with opposed spins and no net moment, has a gap that is 0.20 eV wider.", "A distortion to a lower symmetry strains the crystal by up to 0.3% and shifts atoms by up to 0.02 Å, which is averaged out in the structure that is given."]}, "run_times": {"this_property": ["Our DFT code, r²SCAN+rVV10 single point with density of states (18 atoms, 75 k-points, 405-point k-mesh for the density of states, spin-polarised): 4.5 min on 16 vCPUs (Intel Xeon)."]}}